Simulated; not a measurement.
{"formula": "C10H14N2O3", "space_group": "P-1", "property": "electric field gradients and quadrupole couplings", "method": {"name": "r²SCAN+rVV10", "program": "dft", "known_error": "In our tests on 74 crystals, 83 quadrupole couplings of various elements lay typically 10% from the measured ones, and within 25% four times in five, though small ones can be far off."}, "notes": ["The gradients are for atoms at rest. Vzz is the tensor's principal value of largest size. A coupling is the size of eQVzz/h, for the isotope's tabulated quadrupole moment Q (Stone, IAEA, INDC(NDS)-0833, 2021). A site's number counts its element's sites in the structure's order.", "Our tests had no ²H, and no ¹⁴N in a molecule. Where water or a CH₃, NH₃ or NH₄ group turns, a measured coupling is an average, and can be far smaller.", "The remaining notes are on the crystal's structure and ground state.", "In a crystal of molecules, the gap in r²SCAN+rVV10 was typically 35 to 45% narrower than by G₀W₀ in our tests."], "caution": "Some of these results are doubtful; see the notes after them.", "values": {"sites": {"C1": {"Vzz_1e21_V_per_m2": 3.31, "asymmetry": 0.28}, "C2": {"Vzz_1e21_V_per_m2": 1.39, "asymmetry": 0.95}, "C3": {"Vzz_1e21_V_per_m2": 3.47, "asymmetry": 0.7}, "C4": {"Vzz_1e21_V_per_m2": 3.71, "asymmetry": 0.33}, "C5": {"Vzz_1e21_V_per_m2": 2.76, "asymmetry": 0.68}, "C6": {"Vzz_1e21_V_per_m2": 2.0, "asymmetry": 0.34}, "C7": {"Vzz_1e21_V_per_m2": 3.48, "asymmetry": 0.23}, "C8": {"Vzz_1e21_V_per_m2": 0.82, "asymmetry": 0.53}, "C9": {"Vzz_1e21_V_per_m2": 0.81, "asymmetry": 0.75}, "C10": {"Vzz_1e21_V_per_m2": 3.71, "asymmetry": 0.15}, "H1": {"Vzz_1e21_V_per_m2": 2.73, "asymmetry": 0.08, "isotope": "2H", "quadrupole_coupling_size_MHz": 0.189, "highest_NQR_line_MHz": 0.145}, "H2": {"Vzz_1e21_V_per_m2": 2.88, "asymmetry": 0.03, "isotope": "2H", "quadrupole_coupling_size_MHz": 0.199, "highest_NQR_line_MHz": 0.151}, "H3": {"Vzz_1e21_V_per_m2": 2.83, "asymmetry": 0.01, "isotope": "2H", "quadrupole_coupling_size_MHz": 0.196, "highest_NQR_line_MHz": 0.147}, "H4": {"Vzz_1e21_V_per_m2": 2.65, "asymmetry": 0.07, "isotope": "2H", "quadrupole_coupling_size_MHz": 0.183, "highest_NQR_line_MHz": 0.141}, "H5": {"Vzz_1e21_V_per_m2": 2.78, "asymmetry": 0.02, "isotope": "2H", "quadrupole_coupling_size_MHz": 0.192, "highest_NQR_line_MHz": 0.145}, "H6": {"Vzz_1e21_V_per_m2": 2.66, "asymmetry": 0.02, "isotope": "2H", "quadrupole_coupling_size_MHz": 0.184, "highest_NQR_line_MHz": 0.139}, "H7": {"Vzz_1e21_V_per_m2": 2.07, "asymmetry": 0.0, "isotope": "2H", "quadrupole_coupling_size_MHz": 0.143, "highest_NQR_line_MHz": 0.107}, "H8": {"Vzz_1e21_V_per_m2": 2.68, "asymmetry": 0.07, "isotope": "2H", "quadrupole_coupling_size_MHz": 0.185, "highest_NQR_line_MHz": 0.142}, "H9": {"Vzz_1e21_V_per_m2": 2.91, "asymmetry": 0.07, "isotope": "2H", "quadrupole_coupling_size_MHz": 0.201, "highest_NQR_line_MHz": 0.154}, "H10": {"Vzz_1e21_V_per_m2": 2.78, "asymmetry": 0.05, "isotope": "2H", "quadrupole_coupling_size_MHz": 0.192, "highest_NQR_line_MHz": 0.146}, "H11": {"Vzz_1e21_V_per_m2": 2.72, "asymmetry": 0.02, "isotope": "2H", "quadrupole_coupling_size_MHz": 0.188, "highest_NQR_line_MHz": 0.142}, "H12": {"Vzz_1e21_V_per_m2": 2.76, "asymmetry": 0.02, "isotope": "2H", "quadrupole_coupling_size_MHz": 0.19, "highest_NQR_line_MHz": 0.144}, "H13": {"Vzz_1e21_V_per_m2": 2.62, "asymmetry": 0.07, "isotope": "2H", "quadrupole_coupling_size_MHz": 0.181, "highest_NQR_line_MHz": 0.139}, "H14": {"Vzz_1e21_V_per_m2": 2.4, "asymmetry": 0.04, "isotope": "2H", "quadrupole_coupling_size_MHz": 0.166, "highest_NQR_line_MHz": 0.126}, "O1": {"Vzz_1e21_V_per_m2": -13.9, "asymmetry": 0.73, "isotope": "17O", "quadrupole_coupling_size_MHz": 8.62, "highest_NQR_line_MHz": 2.38}, "O2": {"Vzz_1e21_V_per_m2": -21.3, "asymmetry": 0.85, "isotope": "17O", "quadrupole_coupling_size_MHz": 13.2, "highest_NQR_line_MHz": 3.57}, "O3": {"Vzz_1e21_V_per_m2": -20.9, "asymmetry": 0.89, "isotope": "17O", "quadrupole_coupling_size_MHz": 12.9, "highest_NQR_line_MHz": 3.48}, "N1": {"Vzz_1e21_V_per_m2": -2.29, "asymmetry": 0.57, "Vzz_axis": "at 60° to its shortest bond (to O)", "isotope": "14N", "quadrupole_coupling_size_MHz": 1.13, "highest_NQR_line_MHz": 1.01}, "N2": {"Vzz_1e21_V_per_m2": -2.64, "asymmetry": 0.98, "isotope": "14N", "quadrupole_coupling_size_MHz": 1.3, "highest_NQR_line_MHz": 1.3}}}, "structure": {"cell": {"a": 5.443, "b": 9.537, "c": 9.942, "alpha": 71.8, "beta": 85.56, "gamma": 82.93}, "sites": [["C", "2i", 0.0264, 0.0309, 0.2846], ["C", "2i", 0.0734, 0.7843, 0.9912], ["C", "2i", 0.1165, 0.2472, 0.0845], ["C", "2i", 0.1257, 0.6881, 0.139], ["C", "2i", 0.1589, 0.9957, 0.7921], ["C", "2i", 0.1615, 0.1486, 0.2235], ["C", "2i", 0.2059, 0.9041, 0.9297], ["C", "2i", 0.215, 0.6561, 0.5742], ["C", "2i", 0.3395, 0.6101, 0.7155], ["C", "2i", 0.4309, 0.4969, 0.287], ["H", "2i", 0.0347, 0.3687, 0.8105], ["H", "2i", 0.0627, 0.9567, 0.39], ["H", "2i", 0.0473, 0.7308, 0.5749], ["H", "2i", 0.1787, 0.7537, 0.2021], ["H", "2i", 0.1635, 0.5589, 0.551], ["H", "2i", 0.2125, 0.5561, 0.8016], ["H", "2i", 0.2883, 0.4907, 0.1004], ["H", "2i", 0.2805, 0.4408, 0.3532], ["H", "2i", 0.3065, 0.1696, 0.2813], ["H", "2i", 0.3465, 0.9286, 0.988], ["H", "2i", 0.3391, 0.7123, 0.4878], ["H", "2i", 0.3863, 0.7076, 0.7399], ["H", "2i", 0.4731, 0.585, 0.3272], ["H", "2i", 0.4852, 0.6194, 0.0774], ["O", "2i", 0.2395, 0.3595, 0.0289], ["O", "2i", 0.2628, 0.196, 0.6066], ["O", "2i", 0.4305, 0.1553, 0.8083], ["N", "2i", 0.2917, 0.1215, 0.7323], ["N", "2i", 0.3385, 0.5715, 0.1419]], "relaxed_in": "r²SCAN+rVV10", "starting_structure": "a measured one from the Crystallography Open Database"}, "ground_state": {"method": "r²SCAN+rVV10", "program": "dft", "energy_above_hull_meV_per_atom": 255, "magnetic_order": "none"}, "notes_on_the_results": {"notes": ["By Löwdin's projections, N1's p orbital along the axis of Vzz holds 1.13 electrons, and the two across it 1.07 each on average; N2's p orbital along the axis of Vzz holds 1.42 electrons, and the two across it 1.27 each on average. These counts move charge from anions to cations, so they compare only between sites with like neighbours, and to about 0.03 electron. In our tests an imbalance of under 0.2 electron followed the gradient poorly.", "Where the asymmetry is near 1, Vzz's sign and axis say little."]}, "run_times": {"this_property": ["r²SCAN+rVV10 single point with electric field gradients (58 atoms, 96 k-points): 25 s on 16 vCPUs (AMD EPYC).", "r²SCAN+rVV10 single point (58 atoms, 96 k-points): 28 s on 16 vCPUs (AMD EPYC).", "Together these used 14 vCPU-minutes."]}}